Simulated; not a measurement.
{"formula": "Ag13Sb2", "space_group": "P-1", "property": "Mössbauer parameters", "of": {"nucleus": "121Sb"}, "method": {"name": "r²SCAN", "program": "dft", "known_error": "In our tests its isomer shifts missed 16 measured ones by 0.5 mm/s on average, and its quadrupole couplings missed 83 measured ones of various elements, three of them Sb's, by 10% in the median."}, "notes": ["The parameters are for atoms at rest. Velocities are for the γ ray of 37.13 keV. The coupling is eQVzz, for the ground level's tabulated quadrupole moment Q of −543 mb (Stone, IAEA, INDC(NDS)-0833, 2021).", "The isomer shift is against InSb, from the density at the nucleus by a straight line that is fitted to the measured shifts of 16 sites. In our tests that line put InSb itself at +0.47 mm/s, and not at zero. How well it ranks similar crystals hasn't been tested.", "Spin–orbit coupling is left out, which can move the gradients at and beside Sb. In our tests it moved some heavy elements' by next to nothing, and Bi's in Bi₂Se₃ by over half."], "caution": "Some of these results are doubtful; see the notes after them.", "values": {"sites": {"Sb": {"isomer_shift_mm_per_s": -1.35, "quadrupole_coupling_mm_per_s": -2.01, "Vzz_1e21_V_per_m2": 4.59, "asymmetry": 0.67, "Vzz_axis": "towards a neighbouring Ag"}}}, "structure": {"cell": {"a": 5.054, "b": 7.297, "c": 7.937, "alpha": 71.88, "beta": 83.63, "gamma": 90.99}, "sites": [["Ag", "1a", 0, 0, 0], ["Ag", "2i", 0.0708, 0.1366, 0.6003], ["Ag", "2i", 0.1975, 0.3923, 0.7905], ["Ag", "2i", 0.2706, 0.5381, 0.4028], ["Ag", "2i", 0.3417, 0.6723, 0.006], ["Ag", "2i", 0.4035, 0.7993, 0.595], ["Ag", "2i", 0.4641, 0.9279, 0.2026], ["Sb", "2i", 0.1289, 0.2659, 0.201]], "relaxed_in": "r²SCAN", "starting_structure": "a calculated one from the Alexandria database"}, "ground_state": {"method": "r²SCAN", "program": "dft", "energy_above_hull_meV_per_atom": 34, "magnetic_order": "none"}, "notes_on_the_results": {"notes": ["At Sb, a coarser mesh of k-points changes the quadrupole coupling by 0.16 mm/s.", "By Löwdin's projections, Sb's valence shell holds 1.82 s and 3.96 p electrons, of which the p orbital along the axis of Vzz holds 1.29 electrons, and the two across it 1.33 each on average. These counts move charge from anions to cations, so they compare only between sites with like neighbours, and to about 0.03 electron. In our tests an imbalance of under 0.2 electron followed the gradient poorly. In a few test crystals an s electron was worth about −19 mm/s of shift, and a p electron +1."]}, "run_times": {"this_property": ["r²SCAN single point with electric field gradients, 2 runs (15 atoms): 56 s (350 k-points) and 2.4 min (756 k-points) on 16 vCPUs (Intel Xeon).", "r²SCAN single point (15 atoms, 350 k-points): 98 s on 16 vCPUs (Intel Xeon).", "Together these used 79 vCPU-minutes."]}}